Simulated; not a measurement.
{"formula": "C28H20N2", "space_group": "P-1", "property": "Bader charges", "method": {"name": "r²SCAN+rVV10, with Bader's analysis of the density", "program": "our DFT code", "known_error": "In our tests on over 100 crystals, our DFT code's and VASP's mean charges of an element differed by 0.01 e in the median, and by about 0.3 e at most, in perchlorates, where our DFT code's match a calculation with all the electrons."}, "notes": ["Sites are numbered by element in the order of the structure's list, and are given only where an element's atoms differ by 0.05 e or more.", "A Bader charge is not an oxidation state: in a salt it's usually smaller, and in an alloy it also counts how the atoms share the space.", "Our own script averages the atoms' charges, and gives any maximum of the density on a bond between two like atoms of a non-metal or metalloid to those atoms."], "caution": "The crystal's structure or ground state is in some doubt; see the notes after the results.", "structure": {"cell": {"a": 6.746, "b": 8.821, "c": 9.249, "alpha": 67.18, "beta": 68.7, "gamma": 75.74}, "sites": [["C", "2i", 0.0302, 0.0559, 0.263], ["C", "2i", 0.0402, 0.6671, 0.9246], ["C", "2i", 0.0688, 0.838, 0.8509], ["C", "2i", 0.0957, 0.394, 0.1245], ["C", "2i", 0.1335, 0.562, 0.0494], ["C", "2i", 0.169, 0.1146, 0.3074], ["C", "2i", 0.1994, 0.2782, 0.2406], ["C", "2i", 0.2432, 0.6176, 0.2519], ["C", "2i", 0.2679, 0.6303, 0.0968], ["C", "2i", 0.3222, 0.6685, 0.4681], ["C", "2i", 0.3096, 0.2063, 0.7382], ["C", "2i", 0.3768, 0.6808, 0.3033], ["C", "2i", 0.4564, 0.7195, 0.5193], ["C", "2i", 0.4344, 0.2505, 0.8023], ["H", "2i", 0.0011, 0.9272, 0.3199], ["H", "2i", 0.112, 0.5552, 0.3507], ["H", "2i", 0.1711, 0.8848, 0.887], ["H", "2i", 0.1782, 0.6166, 0.5567], ["H", "2i", 0.1587, 0.1592, 0.8184], ["H", "2i", 0.251, 0.0306, 0.3953], ["H", "2i", 0.3048, 0.3209, 0.277], ["H", "2i", 0.3918, 0.7006, -0.0028], ["H", "2i", 0.3811, 0.235, 0.932], ["H", "2i", 0.414, 0.7092, 0.6475], ["N", "2i", 0.3595, 0.2206, 0.5798]], "relaxed_in": "r²SCAN+rVV10", "starting_structure": "a measured one from the Crystallography Open Database"}, "values": {"mean_charges_e": {"C": 0.05, "H": 0.06, "N": -1.29}, "charges_of_unlike_sites_e": {"C1": -0.04, "C2": -0.02, "C3": -0.06, "C4": -0.03, "C5": -0.01, "C6": -0.03, "C7": -0.06, "C8": -0.03, "C9": -0.05, "C10": -0.04, "C11": 0.54, "C12": -0.01, "C13": 0.56, "C14": -0.04}, "mean_basin_volumes_Å3": {"C": 10.6, "H": 6.3, "N": 17.8}}, "ground_state": {"method": "r²SCAN+rVV10", "program": "our DFT code", "energy_above_hull_meV_per_atom": 199, "magnetic_order": "none"}, "notes_on_the_results": {"notes": ["The basins leave out 2% of the cell, where the density is under 0.001 electrons per bohr³.", "The remaining notes are on the crystal's structure and ground state.", "Its volume ends 7% smaller than in the measured structure from which it began. The calculation leaves out thermal and zero-point expansion.", "In our tests on crystals of molecules, so narrow a gap in r²SCAN+rVV10 was typically 25 to 40% narrower than HSE06's, which may itself be too narrow."]}, "run_times": {"this_property": ["Our DFT code, r²SCAN+rVV10 single point with Bader charges (50 atoms, 96 k-points): 32 s on 16 vCPUs (AMD EPYC)."]}}